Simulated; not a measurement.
{"formula": "Sc5Zr4N10", "space_group": "C2/m", "property": "surface energy and work function", "of": {"face": "(0 1 0)", "termination": "Sc5Zr4N10, with Sc5Zr4N10 at 2.24 Å beneath it as cut"}, "method": {"name": "r²SCAN on a slab", "program": "dft", "known_error": "In our r²SCAN tests, work functions were 0.2 eV too low on average and up to 0.7 (37 faces of 16 crystals), and five elements' mean surface energies within 21% of measurement; compounds' are untested."}, "notes": ["The surface stress is rough: in our test on one face of a metal, it went from 0.8 to 1.9 N/m with the mesh and the thickness.", "The slab is bare and stoichiometric. A learned potential (PET-OMat) chose its cut and starting positions, from which r²SCAN relaxed it. A reconstruction may have been missed, and no other thickness was tried."], "values": {"surface_energy_J_per_m2": 1.31, "work_function_eV": 2.84, "tensile_surface_stress_averaged_over_directions_N_per_m": 2.9, "outer_atoms_move_out_from_slab_middle_A": {"Sc": -0.05, "N": {"least": -0.11, "greatest": 0.24}, "Zr": -0.1}}, "structure": {"cell": {"a": 10.162, "b": 4.477, "c": 10.151, "beta": 90.08}, "sites": [["Sc", "2a", 0, 0, 0], ["Sc", "4i", 0.302, 0, 0.0963], ["Sc", "4i", 0.3998, 0, 0.7992], ["Zr", "4i", 0.0931, 0, 0.6952], ["Zr", "4i", 0.1999, 0, 0.4029], ["N", "2b", 0, 0.5, 0], ["N", "2c", 0, 0, 0.5], ["N", "4i", 0.0995, 0, 0.2029], ["N", "4i", 0.199, 0, 0.9003], ["N", "4i", 0.2837, 0, 0.6041], ["N", "4i", 0.3939, 0, 0.2875]], "relaxed_in": "r²SCAN", "starting_structure": "a calculated one from the Materials Project", "slab": {"atoms": 95, "thickness_A": 11.2, "surface_cell": {"a": 10.15, "b": 10.16, "gamma": 89.9}}}, "ground_state": {"method": "r²SCAN", "program": "dft", "energy_above_hull_meV_per_atom": 45, "magnetic_order": "none"}, "notes_on_the_results": {"notes": ["The cut breaks 13.6 Sc–Sc (3.15 to 3.22 Å), 11.6 Sc–Zr (3.16 to 3.26 Å), 9.7 Sc–N (2.24 Å), 7.8 Zr–N (2.25 Å) and 5.8 Zr–Zr (3.15 to 3.23 Å) bonds per nm², for the two new faces together."]}, "run_times": {"this_property": ["The learned potential PET-OMat, first guess at the structure, which DFT may not use (19 atoms): 8 s on 4 vCPUs (Intel Xeon).", "The learned potential PET-OMat, screening and relaxations of candidate slabs, 4 runs: from 38 s (at most 112 atoms, 1 face) to 2.9 min (at most 112 atoms, 16 faces) on 16 vCPUs, summing to 6.0 min.", "r²SCAN relaxation in a fixed cell (95 atoms, 16 k-points, cell with vacuum, 6 steps): 6 s on one H100 GPU.", "r²SCAN single point (95 atoms, 36 k-points, cell with vacuum): 6 s on one H100 GPU.", "r²SCAN single point (19 atoms, 1,044 k-points): 89 s on 16 vCPUs (AMD EPYC).", "r²SCAN single point (19 atoms, 975 k-points): 2.1 min on 4 vCPUs (AMD EPYC 9R45).", "r²SCAN relaxation in a fixed cell (57 atoms, 36 k-points, cell with vacuum, 7 steps): 7 s on one H100 GPU.", "r²SCAN relaxation in a fixed cell, 2 runs (cell with vacuum): 80 s (38 atoms, 81 k-points, 7 steps) and 6.2 min (76 atoms, 35 k-points, 6 steps) on 16 vCPUs.", "r²SCAN single point (57 atoms, 65 k-points, cell with vacuum): 5.2 min on 4 vCPUs (AMD EPYC 9R45).", "r²SCAN single point, 4 runs: from 53 s (19 atoms, 1,183 k-points) to 3.3 min (38 atoms, 490 k-points) on 16 vCPUs (Intel Xeon), summing to 9.3 min.", "Together these used 7.0 vCPU-hours and 19 s of an H100.", "These runs were for 4 cuts of its faces together."]}}